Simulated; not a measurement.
{"formula": "TiTa3Mo4", "space_group": "P4/mmm", "property": "optical response and colour of a metal", "method": {"name": "r²SCAN", "program": "dft", "known_error": "In our tests on 21 metals, its reflectance near 633 nm missed the measured one by 4 percentage points in the median, but by 19 to 28 in copper, TiN and AuAl₂, and in an earlier test by 38 in VN."}, "notes": ["The spectrum is that of independent particles, without local fields or spin–orbit coupling. The free electrons' damping isn't calculated, but taken as 0.1 eV. The transitions between bands are smeared by 0.1 eV, and their lifetimes, which would smooth peaks and dips, are left out.", "A reflectance is a flat surface's at normal incidence, and the colour is that of its mirror reflection in daylight. They and ε are means over polarisations. The film is free-standing and has that mean ε, and the sunlight is AM1.5G. The sphere is far smaller than the wavelength, and a value for a range is a mean over photon energy.", "The lowest plasmon is taken as the first energy at which ε₁ rises through zero with an ε₂ under 2, or under 5 if that zero is sharp. The strongest peak of energy loss can lie far higher. Over 8 eV ε₁ often grazes zero, so the plasmon can be many eV wide, and another zero could have counted. Its energy hasn't been tested against measurement."], "structure": {"cell": {"a": 4.526, "c": 6.409}, "sites": [["Ti", "1a", 0, 0, 0], ["Ta", "1b", 0, 0, 0.5], ["Ta", "1c", 0.5, 0.5, 0], ["Ta", "1d", 0.5, 0.5, 0.5], ["Mo", "4i", 0, 0.5, 0.2498]], "relaxed_in": "r²SCAN", "starting_structure": "a calculated one from the Alexandria database"}, "values": {"unscreened_plasma_energy_of_free_electrons_eV": 7.61, "polarisation_of_plasmon_and_onset": "none, as they are those of the mean ε", "lowest_plasmon_eV": 11.11, "interband_onset_eV": null, "reflectance_percent": {"450 nm": 50, "550 nm": 50, "633 nm": 53, "650 nm": 54}, "permittivity_at_633_nm": {"ε1": -2.3, "ε2": 16}, "interband_ε2": {"0.5 eV": 55, "0.75 eV": 36, "1 eV": 29, "1.25 eV": 28, "1.5 eV": 17, "2 eV": 16, "3 eV": 19, "5 eV": 17}, "plasmonic_quality_−ε1/ε2_at_633_nm": 0.14, "colour_CIELAB": {"L*": 76, "a*": 2, "b*": 1, "C*": 2}, "sunlight_absorbed_by_an_opaque_piece_percent": 33, "daylight_through_a_10_nm_film_percent": 26, "width_of_hyperbolic_range_eV": 0.0, "absorption_of_a_small_sphere_in_water_um2_per_um3": {"400 to 700 nm": 14, "700 to 1350 nm": 4.1}, "mean_interband_ε2_from_800_to_2500_nm": 31}, "ground_state": {"method": "r²SCAN", "program": "dft", "energy_above_hull_meV_per_atom": 34, "magnetic_order": "none"}, "notes_on_the_results": {"notes": ["The mean ε₁ first rises through zero at 2.16 eV, but with an ε₂ of 17 that is too damped to count as a plasmon. The lowest zero that is sharp, or has little loss, is the plasmon at 11.11 eV.", "Up to 8 eV, the mean ε₂ of the transitions between bands has a local peak of 22 at 4.1 eV. It is already over 1 at 0.3 eV, the lowest energy that is looked at, so no onset is given. A clear window, in which it stays under 1 just above the plasmon, is looked for only where the plasmon lies under 5 eV.", "The absorption of a small sphere of it in water has no strong, clear peak between 0.5 and 5 eV, but rises to 30 μm² per μm³ by 5 eV. The sphere's plasmon needs ε₁ near −3.5 and a small ε₂."]}, "run_times": {"this_property": ["r²SCAN single point with independent-particle optics (8 atoms, 490 k-points, 245-point k-mesh for the optics, 136 bands, k·p interpolation between the k-points): 64 s on 4 vCPUs (AMD EPYC)."]}}